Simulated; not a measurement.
{"formula": "In4Se", "space_group": "I4/m", "property": "plasma frequency and Fermi velocity", "method": {"name": "r²SCAN+rVV10", "program": "The DFT code and BoltzTraP2 26.3.1", "known_error": "In our tests on 28 metals, its plasma frequencies missed the measured ones by 13% in the median and were mostly too high, most of all in the magnets Fe and FeSn, at 1.7 and 2.6 times the measured."}, "notes": ["BoltzTraP2 interpolated the bands from 644 irreducible k-points. The sums over the Fermi surface are at 300 K, without spin–orbit coupling. The plasma frequency is Drude's, unscreened. All electrons are taken to have one mean free path λ, which isn't calculated. Correlations that make electrons heavier are left out."], "structure": {"cell": {"a": 8.208, "c": 3.774}, "sites": [["In", "8h", 0.2182, 0.4114, 0], ["Se", "2a", 0, 0, 0]], "relaxed_in": "r²SCAN+rVV10", "starting_structure": "a calculated one from the Alexandria database"}, "values": {"plasma_frequency_eV": 6.2, "rms_fermi_velocity_1e5_m_per_s": 9.9, "resistivity_times_mean_free_path_1e-16_ohm_m2": 13.4, "lowest_plasma_frequency_eV": 5.74, "highest_plasma_frequency_eV": 7.04, "resistivity_times_mean_free_path_along_best_axis_1e-16_ohm_m2": 10.7, "resistivity_times_mean_free_path_along_worst_axis_1e-16_ohm_m2": 15.3}, "ground_state": {"method": "r²SCAN+rVV10", "program": "dft", "energy_above_hull_meV_per_atom": 115, "magnetic_order": "none"}, "notes_on_the_results": {"notes": ["The plasma frequency is 5.74 eV in the ab plane and 7.04 along c, with a root mean square of 6.20. On their own k-mesh, these sums have 0.38 states per eV and atom at the Fermi level.", "The resistivity times λ is 15.3 × 10⁻¹⁶ Ω m² in the ab plane and 10.7 along c, with a harmonic mean of 13.4."]}, "run_times": {"this_property": ["r²SCAN+rVV10 single point with band energies (5 atoms, 375 k-points, bands at 96 k-points): 9 s on 4 vCPUs (AMD EPYC).", "r²SCAN+rVV10 single point with band energies, 4 runs (5 atoms, 375 k-points): from 7 s (bands at 320 k-points) to 13 s (bands at 644 k-points) on 16 vCPUs (AMD EPYC), summing to 36 s.", "BoltzTraP2, band interpolation and Boltzmann transport, 3 runs (5 atoms, 5 bands): from 10 s (96 irreducible k-points) to 11 s (644 irreducible k-points) on 4 vCPUs (AMD EPYC), summing to 31 s.", "Together these used 12 vCPU-minutes."]}}